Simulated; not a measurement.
{"formula": "K4Ni3O6", "space_group": "P1", "property": "Bader charges", "method": {"name": "r²SCAN+U (U = 2.4 eV on Ni), with Bader's analysis of the density", "program": "our DFT code", "known_error": "In our tests on over 100 crystals, our DFT code's and VASP's mean charges of an element differed by 0.01 e in the median, and by about 0.3 e at most, in perchlorates, where our DFT code's match a calculation with all the electrons."}, "notes": ["Sites are numbered by element in the order of the structure's list, and are given only where an element's atoms differ by 0.05 e or more.", "A Bader charge is not an oxidation state: in a salt it's usually smaller, and in an alloy it also counts how the atoms share the space.", "Our own script averages the atoms' charges, and gives any maximum of the density on a bond between two like atoms of a non-metal or metalloid to those atoms.", "The remaining notes are on the crystal's structure and ground state.", "In our tests on oxides, the gap in r²SCAN with a U missed measured ones by 0.5 eV on average, and was about as often too wide as too narrow.", "r²SCAN+U can choose the wrong magnetic order, or give one to a crystal that really has none.", "With a U, an order of the d orbitals can distort a crystal far more than it really does."], "structure": {"cell": {"a": 5.387, "b": 5.428, "c": 7.769, "alpha": 89.03, "beta": 88.28, "gamma": 68.44}, "sites": [["K", "1a", 0, 0, 0], ["K", "1a", 0.0225, 0.0316, 0.5078], ["K", "1a", 0.6586, 0.672, 0.2611], ["K", "1a", 0.6993, 0.7037, 0.7784], ["Ni", "1a", 0.3012, 0.3093, 0.223], ["Ni", "1a", 0.3516, 0.3512, 0.8925], ["Ni", "1a", 0.375, 0.3902, 0.5608], ["O", "1a", 0.0801, 0.4804, 0.0439], ["O", "1a", 0.1285, 0.5504, 0.3958], ["O", "1a", 0.2178, 0.6254, 0.7295], ["O", "1a", 0.48, 0.0749, 0.0479], ["O", "1a", 0.5269, 0.1497, 0.4003], ["O", "1a", 0.6168, 0.2207, 0.7354]], "relaxed_in": "r²SCAN+U (U = 2.4 eV on Ni)", "starting_structure": "a calculated one from the Materials Project"}, "values": {"mean_charges_e": {"K": 0.84, "Ni": 1.11, "O": -1.11}, "charges_of_unlike_sites_e": {"Ni1": 0.95, "Ni2": 1.2, "Ni3": 1.18, "O1": -1.1, "O2": -1.14, "O3": -1.11, "O4": -1.14, "O5": -1.08, "O6": -1.11}, "mean_basin_volumes_Å3": {"K": 20.1, "Ni": 12.9, "O": 15.3}}, "ground_state": {"method": "r²SCAN+U", "program": "our DFT code", "energy_above_hull_meV_per_atom": 1, "magnetic_order": "antiferromagnetic"}, "notes_on_the_results": {"notes": ["The remaining notes are on the crystal's structure and ground state.", "The crystal's relaxation began in space group C2/m with 13 atoms in the primitive cell, and didn't keep that symmetry."]}, "run_times": {"this_property": ["Our DFT code, r²SCAN+U single point with Bader charges (26 atoms, 96 k-points, spin-polarised): 1.7 min on 16 vCPUs (AMD EPYC)."]}}